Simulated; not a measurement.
{"formula": "Li3NpS4", "space_group": "P2/c", "property": "magnetic ground state among collinear orders", "method": {"name": "r²SCAN", "program": "dft", "known_error": "On compounds of Ce, Yb and the actinides in our tests, it told rightly whether a magnet has a net moment or is an antiferromagnet in 29 of 41, and gave moments to 30 of 43 that have no magnetic order."}, "notes": ["The moments are spins alone, and a site's is that within a sphere whose radius is about 0.4 of its atom's shortest bond.", "A label such as S1 counts that element's sites, in the structure's order.", "The values with spin–orbit coupling rest on a further run, with no atom moved and the spins started along c. All the others leave it out. A small change in an actinide's spin doesn't show that the coupling matters little.", "A partly filled 5f shell has several states in r²SCAN, and a calculation can end in one that is up to 0.1 eV per atom above the lowest, with another gap and another ranking of the magnetic orders.", "The moments on neptunium are the spins alone, without the orbital moment, which opposes the spin and is usually as large or larger. The real moments on neptunium, and their order, may be quite different, or they may vanish.", "r²SCAN puts the filled 5f levels of neptunium too high and the empty ones too low, so the real gap may be much wider than r²SCAN's.", "With spin–orbit coupling a gap in r²SCAN is usually too narrow, so it needn't be nearer the real one than the gap without."], "caution": "Some of these results are doubtful; see the notes after them.", "values": {"magnetic_order": "antiferromagnetic", "kind_of_order_is_decided_in_this_method": true, "net_moment_μB_per_formula_unit": 0.0, "site_moments_μB": {"Np": [2.35, -2.35], "S1": [0.11, -0.11], "S2": [0.14, -0.14]}, "with_spin_orbit": {"sizes_of_spin_moments_μB": {"Np": 2.15}}, "without_it_on_the_same_k_points": {"sizes_of_spin_moments_μB": {"Np": 2.35}}}, "structure": {"cell": {"a": 6.459, "b": 7.55, "c": 6.606, "beta": 110.25}, "sites": [["Li", "2e", 0, 0.1047, 0.25], ["Li", "2e", 0, 0.641, 0.25], ["Li", "2f", 0.5, 0.8827, 0.25], ["Np", "2f", 0.5, 0.3581, 0.25], ["S", "4g", 0.2469, 0.1273, 0.0119], ["S", "4g", 0.2624, 0.3862, 0.5005]], "relaxed_in": "r²SCAN", "starting_structure": "a calculated one from the Alexandria database"}, "ground_state": {"method": "r²SCAN", "program": "dft", "energy_above_hull_meV_per_atom": 42}, "notes_on_the_results": {"notes": ["By their coarse meshes of k-points, the list's energies can be several meV off.", "Spins are parallel out to 6.34 Å, and opposed in all of the Np–Np pairs at 6.46 Å and in all at 6.52 Å. The spins form alternating (100) layers, 6.1 Å apart.", "This is the lowest state found from 12 collinear starts. The list's distances and energies, per Np, are from rougher runs with fewer k-points, on the structure relaxed from parallel spins. With the full k-points, and relaxed only where that promised a gain, this state lies 1.8 meV per Np below parallel spins. Relaxing this order promised next to no gain, so its structure is the one to which the parallel start relaxed. The list leaves out further states, from +83 up."]}}